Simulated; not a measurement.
{"formula": "GaAl4P5", "space_group": "Imm2", "property": "point defect", "of": {"defect": "Ga vacancy"}, "method": {"name": "r²SCAN supercell at one k-point, searched from several starting structures in PBEsol, corrected for its size, and set against HSE06's band edges", "program": "VASP 6.6.1, with our DFT code for the band edges and the permittivity, and pydefect 0.10.1 for the correction", "known_error": "This sort of defect wasn't checked systematically, but donors' levels deeper than 0.1 eV were 0.4 eV from measured ones on average, and anion vacancies' 0.6 eV, and localised holes were up to 0.8 eV too deep; formation energies were 0.5 eV off for Schottky and Frenkel pairs, nearly all in halides, and a like calculation of neutral oxygen vacancies was 0.8 eV off."}, "notes": ["At a charge of −1 or above, the vacancy's holes can bond the anions around it in many ways. So further starting structures brought those anions together, or moved one towards the empty site. The most promising new structures, if any, were also relaxed in r²SCAN, and count where it finds them clearly lower. A still lower one isn't ruled out.", "The remaining notes are on the crystal's structure and ground state.", "The gap in r²SCAN is typically 20 to 30% too narrow, by our tests."], "caution": "Some of these results are doubtful; see the notes after them.", "structure": {"cell": {"a": 3.873, "b": 19.354, "c": 5.471}, "sites": [["Ga", "2a", 0, 0, 0], ["Al", "4d", 0, 0.1998, 0.0002], ["Al", "4d", 0, 0.4002, 0], ["P", "2b", 0, 0.5, 0.7497], ["P", "4d", 0, 0.0999, 0.7497], ["P", "4d", 0, 0.3, 0.7502]], "relaxed_in": "r²SCAN", "starting_structure": "a guess, made by putting other elements into another crystal's structure, and relaxing or resizing it with learned potentials"}, "values": {"host_band_gap_eV": 2.27, "stable_charges": [3, 1, -1, -2, -3], "further_charges_may_be_stable": true, "transition_levels": [{"charges": "+3/+1", "above_valence_band_eV": 0.78, "below_conduction_band_eV": 1.49}, {"charges": "+1/-1", "above_valence_band_eV": 1.1, "below_conduction_band_eV": 1.17}, {"charges": "-1/-2", "above_valence_band_eV": null, "below_conduction_band_eV": null}, {"charges": "-2/-3", "above_valence_band_eV": 1.88, "below_conduction_band_eV": 0.39, "kind": "hole localised at the defect"}], "formation_energy_with_fermi_level_at_valence_band_top_eV": {"+3": 1.04, "+2": 1.9, "+1": 2.6, "0": 4.26, "-1": 4.81, "-2": 6.18, "-3": 8.06}, "formation_energy_with_fermi_level_in_mid_gap_eV": 3.67, "growth_for_these_energies": {"favours_the_defect": "most", "chemical_potentials_from_elements_at_0_K_eV": {"Ga": -1.05}, "in_equilibrium_with": ["elemental P", "solid GaP from the Materials Project"]}, "opposite_growth": {"chemical_potentials_from_elements_at_0_K_eV": {"Ga": 0.0}, "in_equilibrium_with": ["elemental Ga"], "adds_to_formation_energy_eV": 1.05}, "unpaired_electrons": {"+3": 0, "+1": 0, "-1": 2, "-2": 1, "-3": 0}, "capture_of_a_carrier": {"charge_before": 3, "captures": "electron", "zero_phonon_line_eV": 1.41, "relaxation_energy_eV": 0.33, "mean_phonon_energy_meV": 19, "huang_rhys_factor": 17.4, "classical_barrier_to_nonradiative_capture_eV": 0.9, "emission_peak_if_radiative_eV": 1.08, "emission_width_at_300_K_eV": 0.31}}, "ground_state": {"method": "r²SCAN", "program": "our DFT code", "energy_above_hull_meV_per_atom": 2, "magnetic_order": "none"}, "notes_on_the_results": {"notes": ["Charges from +3 to −3 were calculated, in a supercell of 50 atoms whose images lie 9.5 Å apart. There, at one mean-value k-point, away from Γ, VASP relaxed 45 defect structures with PBEsol, and then, with r²SCAN, the best at each charge that the defect held. A relaxation stops, often at its first step in the second functional, once it is predicted to gain under 4 meV more in the first or 8 meV in the second, and that gain is counted. One that runs out of steps may have up to 50 meV left. The size correction (after Kumagai and Oba) uses a static permittivity of 9.9.", "Aligned by the mean electrostatic potential, HSE06's valence-band top lies 0.31 eV below r²SCAN's, and its conduction-band bottom 0.05 eV above r²SCAN's, whose gap is 1.91 eV with the supercell's settings. Unless it is said below, a deep level stays put while those edges move, so its depth changes by that edge's shift.", "The level (+3/+1) takes more than one electron at once, but there the charge +2 lies 0.08 eV higher, so near that a negative U isn't shown. The level (+1/−1) takes more than one electron at once (negative U), and there the charge 0 lies 0.55 eV higher. The level (−1/−2) isn't settled, since if the localised hole comes out too deep, it comes out too near the valence band. The crossing (−1/−3) doesn't depend on that, and lies 1.63 eV above the valence-band top. At the level (−2/−3) the hole is localised on a single P (one with 2 Al and 1 Ga neighbours). Its energy is taken from the orbital that it empties, in the distorted cell with that orbital filled, since r²SCAN would spread it out, and moves with the valence-band top from r²SCAN to HSE06. In our tests holes that spread this far over their neighbours came out 0.2 to 0.3 eV too deep in a cell of the usual size.", "At a charge of −3, its 4 nearest P (at first 2.37 Å away) move about 0.1 Å inwards. At a charge of −1, with two unpaired electrons and 70% of the atoms' spin on three P, its 4 nearest P (at first 2.37 Å away) move about 0.05 Å inwards. At a charge of +1, one P atom nearby moves 2.4 Å, into the empty site, and then has 3 P at 2.27 Å. At a charge of +3, one P atom nearby moves 2.3 Å, into the empty site, and then has 3 P at 2.25 Å. At a charge of −2 the defect has the localised hole. 54% of its orbital is on one P. The P's bond to Ga, of 2.32 Å, lengthens by 0.02 Å, and its 2 bonds to Al, of 2.32 Å, lengthen by 0.03 Å. The P moves 0.23 Å relative to those neighbours.", "These energies put the crystal 2 meV per atom above its competing phases of other formulas, which is within the functional's error, so it is taken as level with them, which narrows the chemical potentials' range or fixes them.", "At a charge of +3 the defect can capture an electron from the conduction-band bottom, which frees 1.41 eV. The atoms then move, by 3.7 amu^½ Å in mass-weighted distance, and give 0.33 eV to phonons, so the emission peaks at 1.08 eV. By the forces that set off that motion, the phonons' mean energy is 19 meV, and so the Huang–Rhys factor is 17. That makes the band 0.18 eV wide at half its height in the cold, and 0.31 eV at 300 K. The two states' parabolas cross 0.90 eV up, which is the classical barrier to capture without light. Any error in HSE06's gap passes into these energies. This capture is at the level (+3/+2), 0.86 eV above the valence-band top and 1.41 eV below the conduction-band bottom. That isn't among the levels above, since the state at a charge of +2 misses being stable by 0.08 eV where it comes nearest. In that state, with one unpaired electron and 55% of the atoms' spin on one Ga, two Al and one P, one P atom nearby moves 2.4 Å, into the empty site, and then has 3 P at 2.26 Å. Stiff modes rule the phonons' mean energy, so the Huang–Rhys factor is a lower bound. In our tests in GaN, this method's emission peaks were 0.15 to 0.9 eV too low.", "These numbers aren't settled, and are only for information. Counted from the valence-band top, the runs put the level (−1/−2) at 1.37 eV.", "The size correction reaches 2.2 eV, so the energy at a charge of −3 is less sure. The charge −2 is stable by only 0.25 eV, which is within this method's error, so it may not be stable at all. Each charge's spin was chosen at a k-point that splits degenerate levels, and in PBEsol unless another came close there, so a higher one may be the true one. At a charge of +1 and +3 it has in effect become P on Ga's site beside a vacancy of P. No barrier to that change was calculated, so a plain vacancy may persist, with other levels. Only the nearest neighbours are listed, so longer bonds may be left out."]}, "run_times": {"this_property": ["Our DFT code, r²SCAN single point (10 atoms, 48 k-points): 7 s on 4 vCPUs (AMD EPYC).", "Our DFT code, HSE06 single point with band energies (10 atoms, 64 k-points, bands at 2 k-points): 63 s on 16 vCPUs (AMD EPYC).", "Our DFT code, r²SCAN single point with band energies (10 atoms, 144 k-points, bands at 4 k-points): 11 s on 4 vCPUs (AMD EPYC).", "Our DFT code, r²SCAN DFPT Γ-point phonons, permittivity and Born charges with their ground state (10 atoms, 80 k-points, further k-points of its own for the field's response): 35 s on 16 vCPUs (AMD EPYC).", "pydefect, finite-size charge corrections, 53 runs: 2 to 4 s each on 4 vCPUs, summing to 2.1 min.", "Its runs, timed or not, include those on the perfect crystal, and any on an element, but not those behind its hull of competing phases."]}}